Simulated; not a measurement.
{"formula": "ZrTi2Ir2In3", "space_group": "Amm2", "property": "optical response and colour of a metal", "method": {"name": "r²SCAN", "program": "dft", "known_error": "In our tests on 21 metals, its reflectance near 633 nm missed the measured one by 4 percentage points in the median, but by 19 to 28 in copper, TiN and AuAl₂, and in an earlier test by 38 in VN."}, "notes": ["The spectrum is that of independent particles, without local fields or spin–orbit coupling. The free electrons' damping isn't calculated, but taken as 0.1 eV. The transitions between bands are smeared by 0.1 eV, and their lifetimes, which would smooth peaks and dips, are left out.", "A reflectance is a flat surface's at normal incidence, and the colour is that of its mirror reflection in daylight. They and ε are means over polarisations. The film is free-standing and has that mean ε, and the sunlight is AM1.5G. The sphere is far smaller than the wavelength, and a value for a range is a mean over photon energy.", "The lowest plasmon is taken as the first energy at which ε₁ rises through zero with an ε₂ under 2, or under 5 if that zero is sharp. The strongest peak of energy loss can lie far higher. Over 8 eV ε₁ often grazes zero, so the plasmon can be many eV wide, and another zero could have counted. Its energy hasn't been tested against measurement."], "structure": {"cell": {"a": 3.103, "b": 12.882, "c": 7.406}, "sites": [["Zr", "2a", 0, 0, 0], ["Ti", "4d", 0, 0.2097, 0.3698], ["Ir", "4e", 0.5, 0.1717, 0.0834], ["In", "2b", 0.5, 0, 0.3521], ["In", "4e", 0.5, 0.1191, 0.6954]], "relaxed_in": "r²SCAN", "starting_structure": "a calculated one from the Open Quantum Materials Database"}, "values": {"unscreened_plasma_energy_of_free_electrons_eV": 2.13, "least_unscreened_plasma_energy_over_polarisations_eV": 1.63, "polarisation_of_plasmon_and_onset": "along a", "lowest_plasmon_eV": 13.86, "interband_onset_eV": null, "reflectance_percent": {"450 nm": 53, "550 nm": 54, "633 nm": 59, "650 nm": 60}, "permittivity_at_633_nm": {"ε1": -2.1, "ε2": 26}, "interband_ε2": {"0.5 eV": 43, "0.75 eV": 66, "1 eV": 53, "1.25 eV": 41, "1.5 eV": 42, "2 eV": 25, "3 eV": 18, "5 eV": 12}, "plasmonic_quality_−ε1/ε2_at_633_nm": 0.08, "colour_CIELAB": {"L*": 79, "a*": 2, "b*": 2, "C*": 3}, "sunlight_absorbed_by_an_opaque_piece_percent": 40, "daylight_through_a_10_nm_film_percent": 19, "width_of_hyperbolic_range_eV": 0.0, "absorption_of_a_small_sphere_in_water_um2_per_um3": {"400 to 700 nm": 12, "700 to 1350 nm": 3.3}, "mean_interband_ε2_from_800_to_2500_nm": 51}, "ground_state": {"method": "r²SCAN", "program": "dft", "energy_above_hull_meV_per_atom": 24, "magnetic_order": "none"}, "notes_on_the_results": {"notes": ["The free electrons' plasma energy is 2.13 eV (2.8 along a, 1.6 along b and 1.8 along c). The plasmon is given for light polarised along a, where the crystal conducts best. That polarisation's ε₁ first rises through zero at 0.32 eV, but with an ε₂ of 58 that is too damped to count as a plasmon. The lowest zero that is sharp, or has little loss, is the plasmon at 13.86 eV.", "Up to 8 eV, the mean ε₂ of the transitions between bands has a local peak of 66 at 0.8 eV. For light polarised along a, the ε₂ of the transitions between bands is already over 1 at 0.3 eV, the lowest energy that is looked at, so no onset is given. A clear window, in which it stays under 1 just above the plasmon, is looked for only where the plasmon lies under 5 eV.", "The absorption of a small sphere of it in water has no strong, clear peak between 0.5 and 5 eV, but rises to 44 μm² per μm³ by 5 eV. The sphere's plasmon needs ε₁ near −3.5 and a small ε₂.", "From 2.49 eV to 3.22 eV, ε₁ is negative for one polarisation and positive for another, and that is the widest of several such stretches. But to count as hyperbolic it has to be larger in size than ε₂ in both, and no such range is 0.05 eV wide. Within that stretch it comes nearest at 2.54 eV, where ε is 1.1 + 21i along a, −1.3 + 23i along b and 1.2 + 20i along c."]}, "run_times": {"this_property": ["r²SCAN single point with independent-particle optics (8 atoms, 420 k-points, 210-point k-mesh for the optics, 124 bands, k·p interpolation between the k-points): 1.9 min on 4 vCPUs (AMD EPYC)."]}}